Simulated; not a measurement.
{"material": "ZrO2 with Lu on 6.25% of the cation sites and Ta on 6.25% of the cation sites, stress-free", "wanted": "its permittivity, stiffness and piezoelectric constants", "series": ["Fluorite oxides with 2 Lu on cation sites and 2 Ta on cation sites, in a cell of 32 formula units, stress-free: the host changes", "ZrO2 with 2 X on cation sites and 2 Ta on cation sites, in a cell of 32 formula units, stress-free: the element X changes", "ZrO2 with n Lu on cation sites and n Ta on cation sites, in a cell of 32 formula units, stress-free: the number n changes"], "method": "Plane-wave PAW DFT in our DFT code, at 0 K, in a neutral periodic cell of 32 formula units, Zr28Lu2Ta2O64, with a smooth cutoff centred at 570 eV (510 in HSE06). Structures were searched with the learned potential PET-MAD, and relaxed on the forces of r²SCAN+rVV10. The cations are in one fixed quasi-random arrangement. The search for the tetragonal phase leans against forms in which Hf and Zr lose their eighth bond, so such a form can lie lower. The cell's edges are relaxed and its angles held, but for the monoclinic one. Values in r²SCAN, PBEsol, LDA and HSE06 are each relaxed again in that functional, on its own lattice. Gaps are between the last filled and the first empty level on four k-points that include Γ, after a search for lower electronic states. Optical permittivities and Born charges are by perturbation theory, on k-points that our DFT code refines. The ions' harmonic response, the stiffness and the Berry phases are by finite differences on the k-point (¼, ¼, ¼), and in HSE06 on those four points.", "definitions": "Permittivities are relative and at fixed strain, stiffnesses are at fixed field, and piezoelectric constants are the proper ones. All are those of one domain, with no part from moving walls, hopping defects or a change of phase. Axes 1, 2 and 3 are x, y and z, which lie along or near each cell's a, b and c. In the polar phase a is the long axis, and c points along the polarisation as counted from the fluorite structure. The tetragonal phase has a cell like the fluorite's, and its fourfold axis is that of its largest shift, which is usually a. d33f is along c, with the plane across it clamped. A mean is a third of the trace. The effective polar frequency is that at which one vibration with all the Born charges' strength would give the ions' part of the permittivity. The shifts are means along axis 3, for a field or a strain along it, and linearity is tested only there. Coordinations are Hoppe's effective ones.", "known_errors": ["Mean errors of r²SCAN+rVV10 against measurements at room temperature, with marks that were set beforehand: monoclinic and polar fluorites' static permittivity, 17% on 4 values (mark 25%); bulk yttria-stabilised zirconia's static permittivity, 21% on 4 values (mark 20%) and 44% on 1 change with doping, which misses; doped tetragonal and cubic films' static permittivity, 41% on 6 values (mark 25%), which misses; yttria-stabilised zirconia's optical permittivity, 9% on 1 value (mark 10%).", "For HfO2 and its alloys alone, the sizes were off by these amounts: static permittivity −31 to +145% (8 values).", "For ZrO2 and its alloys alone, the sizes were off by these amounts: static permittivity −11 to +27% (6 values); optical permittivity +9% (1 value).", "Laboratories differ by up to about half on these permittivities. Stiffnesses, piezoelectric constants, strained films and uncompensated vacancies weren't checked against measurements.", "Against denser k-meshes, in one or two doped cells, the semilocal permittivities, stiffnesses and e33 moved by 0.2% at most, and the shears' e by under 2%, but the one k-point splits tetragonal HfO2's two equal principal values by up to 6%.", "In 16 polar cells VASP, along our DFT code's patterns of shifts, differed on average by 2.9% in the ions' part of ε33, 3.7% in e33 and 0.6% in C33.", "In 3 doped hafnias, the standard deviation between two or three quasi-random arrangements was 0 to 2% in the monoclinic phase's mean static permittivity, 1 to 5% in the polar one's, 18 to 39% in the tetragonal one's and 7 to 43% in e33.", "In 5 doped zirconias, the standard deviation between two or three quasi-random arrangements was 0 to 1% in the monoclinic phase's mean static permittivity, 1 to 10% in the polar one's, 2 to 7% in the tetragonal one's and 3 to 32% in e33."], "phases": {"polar orthorhombic (Pca2₁)": {"mean_static_permittivity": {"r²SCAN+rVV10": 25.0, "r²SCAN": 25.9, "PBEsol": 26.4, "LDA": 24.5, "HSE06": 24.9}, "static_permittivity_11_22_33": {"r²SCAN+rVV10": [21.5, 27.1, 26.5], "r²SCAN": [22.0, 28.3, 27.5], "PBEsol": [22.8, 29.2, 27.2], "LDA": [21.4, 27.0, 25.3], "HSE06": [21.1, 27.2, 26.5]}, "mean_optical_permittivity": {"r²SCAN+rVV10": 5.05, "r²SCAN": 5.03, "PBEsol": 5.51, "LDA": 5.5, "HSE06": 4.67}, "e33_C_per_m2": {"r²SCAN+rVV10": -1.63, "r²SCAN": -1.47, "PBEsol": -1.52, "LDA": -1.72, "HSE06": -1.4}, "e31_C_per_m2": {"r²SCAN+rVV10": -1.74, "r²SCAN": -2.04, "PBEsol": -1.63, "LDA": -1.26, "HSE06": -2.12}, "e32_C_per_m2": {"r²SCAN+rVV10": -1.83, "r²SCAN": -1.85, "PBEsol": -1.72, "LDA": -1.64, "HSE06": -1.76}, "e15_C_per_m2": {"r²SCAN+rVV10": -0.25, "r²SCAN": -0.31, "PBEsol": -0.25, "LDA": -0.18, "HSE06": -0.33}, "e24_C_per_m2": {"r²SCAN+rVV10": 0.75, "r²SCAN": 0.75, "PBEsol": 0.79, "LDA": 0.79, "HSE06": 0.66}, "d33_pm_per_V": {"r²SCAN+rVV10": -2.6, "r²SCAN": -1.9, "PBEsol": -2.4, "LDA": -3.4, "HSE06": -1.6}, "d31_pm_per_V": {"r²SCAN+rVV10": -2.8, "r²SCAN": -4.3, "PBEsol": -2.7, "LDA": -1.0, "HSE06": -4.9}, "d32_pm_per_V": {"r²SCAN+rVV10": -2.9, "r²SCAN": -2.7, "PBEsol": -2.8, "LDA": -2.6, "HSE06": -2.3}, "d15_pm_per_V": {"r²SCAN+rVV10": -2.8, "r²SCAN": -3.8, "PBEsol": -3.0, "LDA": -1.9, "HSE06": -4.1}, "d24_pm_per_V": {"r²SCAN+rVV10": 8.6, "r²SCAN": 8.9, "PBEsol": 9.8, "LDA": 9.2, "HSE06": 7.5}, "d33f_pm_per_V": {"r²SCAN+rVV10": -4.42, "r²SCAN": -3.93, "PBEsol": -4.23, "LDA": -4.67, "HSE06": -3.59}, "C11_C22_C33_GPa": {"r²SCAN+rVV10": [370, 384, 371], "r²SCAN": [345, 383, 375], "PBEsol": [359, 372, 359], "LDA": [398, 390, 370], "HSE06": [341, 397, 390]}, "C23_C13_C12_GPa": {"r²SCAN+rVV10": [125, 109, 144], "r²SCAN": [125, 101, 132], "PBEsol": [125, 111, 143], "LDA": [133, 128, 164], "HSE06": [129, 98, 130]}, "C44_C55_C66_GPa": {"r²SCAN+rVV10": [87, 89, 125], "r²SCAN": [85, 82, 120], "PBEsol": [81, 83, 119], "LDA": [86, 93, 130], "HSE06": [88, 81, 120]}, "Hill_bulk_and_shear_moduli_GPa": {"r²SCAN+rVV10": [209, 108], "r²SCAN": [202, 105], "PBEsol": [205, 102], "LDA": [223, 109], "HSE06": [204, 107]}, "gap_eV": {"r²SCAN+rVV10": 4.14, "r²SCAN": 4.15, "PBEsol": 3.63, "LDA": 3.63, "HSE06": 5.32}, "lattice_constants_A": {"r²SCAN+rVV10": [5.268, 5.06, 5.083], "r²SCAN": [5.284, 5.071, 5.098], "PBEsol": [5.256, 5.051, 5.072], "LDA": [5.211, 5.015, 5.031], "HSE06": [5.269, 5.059, 5.086]}, "what_explains_them_in_r²SCAN+rVV10": {"volume_per_cation_site_A3": 33.87, "density_g_per_cm3": 6.572, "by_element": {"Lu": {"coordination": 6.8, "bond_A": 2.229, "bader_charge_e": 2.22, "mean_born_charge_e": 3.94, "shift_against_O_pm_per_MV_per_cm": 0.84, "shift_against_O_pm_per_percent_of_strain": -1.45}, "Zr": {"coordination": 6.7, "bond_A": 2.146, "bader_charge_e": 2.69, "mean_born_charge_e": 5.38, "shift_against_O_pm_per_MV_per_cm": 0.88, "shift_against_O_pm_per_percent_of_strain": -1.19}, "Ta": {"coordination": 6.6, "bond_A": 2.045, "bader_charge_e": 3.04, "mean_born_charge_e": 6.29, "shift_against_O_pm_per_MV_per_cm": 0.75, "shift_against_O_pm_per_percent_of_strain": -1.01}, "O": {"coordination": 3.4, "bond_A": 2.14, "bader_charge_e": -1.34, "mean_born_charge_e": -2.67}}, "largest_shear_stress_that_the_held_shape_leaves_GPa": 0.3, "anions'_mean_polar_shift_A": 0.288, "effective_polar_frequency_per_cm": 304, "ions'_part_of_the_permittivity_33": {"linear": 21.5, "between fields of ±1 MV/cm": 21.5}, "with_the_ions_clamped": {"e33_C_per_m2": 0.66, "C33_GPa": 424}, "ions'_part_of_e33_C_per_m2": {"linear": -2.29, "between strains of ±0.5%": -2.29}}}, "tetragonal (P4₂/nmc)": {"mean_static_permittivity": {"r²SCAN+rVV10": 51.2, "r²SCAN": 57.0, "PBEsol": 58.1, "LDA": 45.2, "HSE06": 53.5}, "static_permittivity's_principal_values": {"r²SCAN+rVV10": [20.0, 58.2, 75.4], "r²SCAN": [19.7, 68.8, 82.6], "PBEsol": [21.7, 63.5, 89.1], "LDA": [23.7, 51.9, 60.2], "HSE06": [20.0, 63.0, 77.4]}, "mean_optical_permittivity": {"r²SCAN+rVV10": 5.07, "r²SCAN": 5.04, "PBEsol": 5.55, "LDA": 5.57, "HSE06": 4.7}, "Hill_bulk_and_shear_moduli_GPa": {"r²SCAN+rVV10": [186, 67]}, "gap_eV": {"r²SCAN+rVV10": 4.2, "r²SCAN": 4.27, "PBEsol": 3.71, "LDA": 3.57, "HSE06": 5.57}, "lattice_constants_A": {"r²SCAN+rVV10": [5.202, 5.091, 5.083], "r²SCAN": [5.231, 5.101, 5.095], "PBEsol": [5.18, 5.081, 5.071], "LDA": [5.104, 5.047, 5.03], "HSE06": [5.213, 5.086, 5.08]}, "share_of_Hf_and_Zr_with_eight_bonds_of_those_that_vacancies_allow": {"r²SCAN+rVV10": 1.0, "r²SCAN": 1.0, "PBEsol": 1.0, "LDA": 1.0, "HSE06": 1.0}, "what_explains_them_in_r²SCAN+rVV10": {"volume_per_cation_site_A3": 33.65, "density_g_per_cm3": 6.615, "by_element": {"Lu": {"coordination": 7.6, "bond_A": 2.275, "bader_charge_e": 2.24, "mean_born_charge_e": 3.98, "shift_against_O_pm_per_MV_per_cm": 2.22}, "Zr": {"coordination": 6.7, "bond_A": 2.153, "bader_charge_e": 2.7, "mean_born_charge_e": 5.45, "shift_against_O_pm_per_MV_per_cm": 2.6}, "Ta": {"coordination": 4.9, "bond_A": 1.961, "bader_charge_e": 3.01, "mean_born_charge_e": 6.2, "shift_against_O_pm_per_MV_per_cm": 3.96}, "O": {"coordination": 3.2, "bond_A": 2.145, "bader_charge_e": -1.34, "mean_born_charge_e": -2.7}}, "largest_shear_stress_that_the_held_shape_leaves_GPa": 0.2, "anions'_mean_tetragonal_shift_along_a_b_c_A": [0.26, 0.07, 0.02], "effective_polar_frequency_per_cm": 201, "ions'_part_of_the_permittivity_33": {"linear": 65.8, "between fields of ±1 MV/cm": 66.1}}}, "monoclinic (P2₁/c)": {"mean_static_permittivity": {"r²SCAN+rVV10": 20.0, "r²SCAN": 20.3, "PBEsol": 20.8, "LDA": 19.7, "HSE06": 19.5}, "static_permittivity's_principal_values": {"r²SCAN+rVV10": [16.2, 21.1, 22.7], "r²SCAN": [16.6, 21.4, 23.1], "PBEsol": [16.9, 21.8, 23.8], "LDA": [15.9, 20.6, 22.5], "HSE06": [16.3, 20.3, 22.0]}, "mean_optical_permittivity": {"r²SCAN+rVV10": 4.9, "r²SCAN": 4.85, "PBEsol": 5.31, "LDA": 5.31, "HSE06": 4.51}, "Hill_bulk_and_shear_moduli_GPa": {"r²SCAN+rVV10": [166, 92]}, "gap_eV": {"r²SCAN+rVV10": 4.01, "r²SCAN": 4.0, "PBEsol": 3.47, "LDA": 3.48, "HSE06": 5.14}, "lattice_constants_A": {"r²SCAN+rVV10": [5.285, 5.126, 5.231], "r²SCAN": [5.328, 5.152, 5.223], "PBEsol": [5.294, 5.127, 5.21], "LDA": [5.236, 5.083, 5.18], "HSE06": [5.325, 5.151, 5.197]}, "what_explains_them_in_r²SCAN+rVV10": {"angles_deg": [90.0, 90.0, 99.1], "volume_per_cation_site_A3": 34.97, "density_g_per_cm3": 6.365, "by_element": {"Lu": {"coordination": 6.8, "bond_A": 2.221, "bader_charge_e": 2.21, "mean_born_charge_e": 3.89, "shift_against_O_pm_per_MV_per_cm": 0.49}, "Zr": {"coordination": 6.7, "bond_A": 2.141, "bader_charge_e": 2.68, "mean_born_charge_e": 5.31, "shift_against_O_pm_per_MV_per_cm": 0.57}, "Ta": {"coordination": 6.6, "bond_A": 2.046, "bader_charge_e": 3.04, "mean_born_charge_e": 6.32, "shift_against_O_pm_per_MV_per_cm": 0.62}, "O": {"coordination": 3.4, "bond_A": 2.138, "bader_charge_e": -1.34, "mean_born_charge_e": -2.64}}, "largest_shear_stress_that_the_held_shape_leaves_GPa": 0.5, "effective_polar_frequency_per_cm": 344, "ions'_part_of_the_permittivity_33": {"linear": 16.1, "between fields of ±1 MV/cm": 16.1}}}}, "changes": {"from": "ZrO2, stress-free", "the polar phase's mean static permittivity": {"r²SCAN+rVV10": 0.0, "r²SCAN": 0.1, "PBEsol": 0.0, "LDA": 0.0, "HSE06": 0.1, "methods_agree_on_the_sign": "too close to tell"}, "the polar phase's e33, in C/m²": {"r²SCAN+rVV10": 0.03, "r²SCAN": 0.01, "PBEsol": 0.04, "LDA": 0.06, "HSE06": 0.01, "methods_agree_on_the_sign": "too close to tell"}, "the polar phase's d33 with its plane clamped, in pm/V": {"r²SCAN+rVV10": 0.01, "r²SCAN": -0.03, "PBEsol": 0.06, "LDA": 0.09, "HSE06": -0.03, "methods_agree_on_the_sign": "too close to tell"}, "the tetragonal phase's mean static permittivity": {"r²SCAN+rVV10": 2.5, "r²SCAN": 0.2, "PBEsol": 6.6, "LDA": 5.0, "HSE06": 1.2, "methods_agree_on_the_sign": "too close to tell"}, "the monoclinic phase's mean static permittivity": {"r²SCAN+rVV10": 0.2, "r²SCAN": 0.2, "PBEsol": 0.2, "LDA": 0.2, "HSE06": 0.3, "methods_agree_on_the_sign": "too close to tell"}}, "r²SCAN+rVV10_structure_of_the_polar_phase": {"cell_A": [[10.537, 0.0, 0.0], [0.0, 10.12, 0.0], [0.0, 0.0, 10.166]], "fractional_positions": {"Lu": "0.9856 0.9910 0.9991; 0.4850 0.4943 0.4997", "Zr": "0.9835 0.9916 0.5001; 0.0154 0.7586 0.7494; 0.0138 0.7597 0.2504; 0.9855 0.4915 0.9996; 0.9853 0.4919 0.5005; 0.0160 0.2569 0.7480; 0.0176 0.2584 0.2491; 0.7656 0.9911 0.7521; 0.7657 0.9908 0.2498; 0.7362 0.7596 0.0027; 0.7330 0.7599 0.5025; 0.7657 0.4923 0.2490; 0.7334 0.2565 0.0023; 0.7354 0.2582 0.4987; 0.4846 0.9909 0.9989; 0.4853 0.9931 0.5020; 0.5140 0.7574 0.7472; 0.5151 0.7598 0.2501; 0.4847 0.4922 0.0005; 0.5141 0.2596 0.7503; 0.2645 0.9897 0.7505; 0.2629 0.9915 0.2471; 0.2340 0.7571 0.9985; 0.2340 0.7587 0.4986; 0.2657 0.4896 0.7501; 0.2667 0.4923 0.2508; 0.2328 0.2570 0.0010; 0.2360 0.2591 0.5006", "Ta": "0.7667 0.4900 0.7507; 0.5159 0.2601 0.2518", "O": "0.8643 0.8493 0.8712; 0.8823 0.8567 0.6243; 0.8659 0.8572 0.3759; 0.8768 0.8501 0.1282; 0.9297 0.5831 0.8121; 0.8120 0.5874 0.5791; 0.9315 0.5911 0.3218; 0.8150 0.5873 0.0680; 0.8583 0.3600 0.8707; 0.8833 0.3585 0.6263; 0.8648 0.3580 0.3749; 0.8848 0.3564 0.1230; 0.9293 0.0929 0.8118; 0.8140 0.0908 0.5674; 0.9307 0.0927 0.3208; 0.8106 0.0922 0.0731; 0.6166 0.8865 0.8744; 0.6330 0.9013 0.6248; 0.6161 0.8960 0.3747; 0.6320 0.8959 0.1238; 0.6870 0.6470 0.8148; 0.5677 0.6716 0.5707; 0.6822 0.6577 0.3226; 0.5681 0.6595 0.0690; 0.6193 0.3986 0.8720; 0.6437 0.3954 0.6300; 0.6136 0.3860 0.3682; 0.6313 0.3908 0.1263; 0.6779 0.1560 0.8270; 0.5651 0.1649 0.5684; 0.6775 0.1625 0.3143; 0.5598 0.1635 0.0784; 0.3664 0.8553 0.8743; 0.3838 0.8577 0.6247; 0.3660 0.8625 0.3738; 0.3854 0.8551 0.1231; 0.4339 0.5903 0.8199; 0.3109 0.5942 0.5742; 0.4299 0.5938 0.3119; 0.3155 0.5859 0.0660; 0.3678 0.3560 0.8776; 0.3798 0.3515 0.6276; 0.3698 0.3487 0.3688; 0.3894 0.3511 0.1287; 0.4336 0.0897 0.8182; 0.3161 0.0886 0.5662; 0.4375 0.1002 0.3136; 0.3151 0.0865 0.0656; 0.1205 0.8895 0.8703; 0.1327 0.8937 0.6232; 0.1140 0.8957 0.3736; 0.1374 0.8882 0.1268; 0.1786 0.6543 0.8211; 0.0619 0.6625 0.5667; 0.1820 0.6599 0.3194; 0.0629 0.6603 0.0676; 0.1138 0.3906 0.8748; 0.1327 0.3955 0.6242; 0.1177 0.3947 0.3753; 0.1358 0.3984 0.1244; 0.1829 0.1587 0.8196; 0.0664 0.1614 0.5681; 0.1845 0.1590 0.3199; 0.0699 0.1664 0.0746"}}, "run_times": ["one phase's search with PET-MAD, and its r²SCAN+rVV10 relaxations in our DFT code, 6 runs (96 atoms): 155 to 530 s each on 8 vCPUs (AMD EPYC).", "r²SCAN+rVV10 relaxations and responses to fields and strains, for 3 phases, in our DFT code (96 atoms): 3,705 s on 16 vCPUs (AMD EPYC).", "the phases relaxed again in r²SCAN, in our DFT code, with steps from PET-MAD (96 atoms): 203 s on 8 vCPUs (AMD EPYC).", "r²SCAN relaxations and responses to fields and strains, for 3 phases, in our DFT code (96 atoms): 1,795 s on 16 vCPUs (AMD EPYC).", "the phases relaxed again in PBEsol, in our DFT code, with steps from PET-MAD (96 atoms): 200 s on 8 vCPUs (AMD EPYC).", "PBEsol relaxations and responses to fields and strains, for 3 phases, in our DFT code (96 atoms): 1,122 s on 16 vCPUs (AMD EPYC).", "the phases relaxed again in LDA, in our DFT code, with steps from PET-MAD (96 atoms): 207 s on 8 vCPUs (AMD EPYC).", "LDA relaxations and responses to fields and strains, for 3 phases, in our DFT code (96 atoms): 802 s on 16 vCPUs (AMD EPYC).", "HSE06 relaxations and responses to fields and strains, for 3 phases, in our DFT code (96 atoms): 406 s on one H200."]}